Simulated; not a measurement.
{"fragment": "Al(CH3CH(CH2)CH3)3", "formula": "AlC12H27", "covered_by": "(EtCp)*, 3 in the cell, or 1.9 a nm²", "abbreviations": {"CH3CH(CH2)CH3": "isobutyl, C4H9", "EtCp": "ethylcyclopentadienyl, C7H9"}, "face": "RuAl(100)", "about": "Part of a network of reactions for the thermal atomic layer deposition of RuAl on itself. The slab was cut from the crystal at rev-vdW-DF2's lattice (a = 2.993 Å), and is 8.8 Å thick, with its lowest 57% of atoms held and Al outermost. In rev-vdW-DF2 it had the lowest surface energy of 8 endings of 5 low-index faces that aren't polar, each in its smallest cell, at chemical potentials midway between those of the film's equilibria with its two neighbouring solids. In rev-vdW-DF2's tests of this slab with Cl, CO and an adatom, a finer k-mesh than the energies' moved an energy of adsorption by up to 0.02 eV (0.9%), a wider cell (where the site was the same) by 0.02 eV (0.9%), and more held layers by 0.02 eV (1.2%), where the percentages are of those energies' mean size.", "method": "Plane-wave PAW DFT in our DFT code. rev-vdW-DF2 made the structures and vibrations, from starts that learned potentials proposed, and r²SCAN+rVV10, optB88-vdW and RPBE are single points on those structures. optB88-vdW is close kin to rev-vdW-DF2, so their agreement shows little. RPBE has no dispersion, so it binds large fragments too weakly, to the slab and to each other. A star marks what is adsorbed. Energies are electronic, with no zero-point energy unless they say so. PET-MAD ran with D3 dispersion. The slab is Al72Ru54, with its lowest 72 atoms held, in a cell of 1.61 nm² by 32.5 Å, with a dipole correction. Its k-mesh is 2×2 shifted for structures and 3×3 for energies, which are extrapolated from a Gaussian smearing of 0.2 eV. Each energy had a search for lower electronic states. rev-vdW-DF2's also tested for a magnet, and the other methods have spin only where it found one. In a bond or a structure the slab's atoms are marked (s) and the layer's (l), and z is from the slab's highest atom under the layer alone. Atoms count as bonded within 1.22 times the sum of their covalent radii plus 0.1 Å, and hollows of different stacking aren't told apart. Wavenumbers are with the slab held still, so by the reduced mass the stretch of a bond to one of its atoms is too low, by up to about half where that atom is much the lighter. The layer is held still too, so the stretch of a heavy atom's bond to one of its light atoms can be several times too low. The layer's copies are spectators, and whatever the equation names is added to them. Every structure has that same count, which stay whole on the slab but are arranged anew, and its energy is taken against the layer alone, as its own search arranged it, which needn't be the lowest way. What is added can squeeze the spectators into the rest of a small cell, which can cost more than on a wide face at this coverage. Only a metal atom that is added, bare or in a complex, may bond to spectators, and not if one of its ligands is their like. Any other bond to one counts as another species, and so as another step. Whether such a layer would form, or last at a process's temperature, isn't tested here.", "the_layer_alone_in_rev-vdW-DF2": {"copies_by_their_bonds": {"C to 1 Al": 3}}, "known_errors": ["Against 9 binding energies of H, O and small molecules on Ru, Rh and Ir, derived from measurements, the mean absolute error was 0.33 eV (29% of the mean size) in rev-vdW-DF2, 0.49 (43%) in r²SCAN+rVV10, 0.33 (29%) in optB88-vdW and 0.29 (25%) in RPBE. In rev-vdW-DF2, all of them were too strong. RPBE's error is mostly that of NH₃ and two alkanes, which it binds too weakly or not at all. In rev-vdW-DF2, 7 differences between them of over 0.2 eV (0.61 on average) were 25% off, and 100% had the right sign. So rev-vdW-DF2 missed our pass mark (0.2 eV and 25%, with differences under 50% off and 85% right in sign). Trends between faces are barely tested. No measured case had a halogen, a precursor or a large ligand, or was on Mo or a compound.", "In all 26 whole reactions that were checked against tabulated enthalpies (of metal halides, carbonyls and RuO₄), all four methods put the way from the gaseous precursor to the film too far uphill, by a mean 1.6 to 1.9 eV a molecule (47% to 57% of the mean size). Their spread doesn't show this error, and how it's shared among the steps is unknown.", "That check is of clean faces. Among spectators only two values were checked, water's binding among O on Ru and CO's barrier to burning among O on Rh (with 0.44 of a layer, against the measured 0.5), and the mean absolute error was 0.18 eV (20% of the mean size) in rev-vdW-DF2, 0.33 (37%) in r²SCAN+rVV10, 0.18 (21%) in optB88-vdW and 0.27 (30%) in RPBE. These are too few for a pass.", "A lower arrangement may exist. A fragment that is no step's reactant has seldom had such a start.", "Of 161 random states and tops on covered faces, a search twice as long from another seed found one lower by over 0.1 eV for 29 (18%), by 1.12 eV at most, and only a higher one for 25. It found one for 1 of the 2 that had none.", "In 14 random cases with no spin in the narrower cells, VASP's r²SCAN+rVV10 gave the saddles' heights over their two ends within 0.008 eV of this program's on average (1.0% of their mean size), and 0.04 eV at worst."], "search": "The learned potential PET-MAD relaxed 56 starts, and then 32 changes to the lowest. The starts brought the free molecule down onto the layer or into a hole in it, or took its poses from the clean face, so a lower form may lie behind a barrier. One more had DFT's state on the clean face, held while the spectators settled. Another learned potential relaxed the lowest again. DFT relaxed 7 of the proposed structures.", "reaction": "Al(CH3CH(CH2)CH3)3(g) → Al(CH3CH(CH2)CH3)3*", "its_energy_eV": {"covered": {"rev-vdW-DF2": -0.94, "r²SCAN+rVV10": -1.02, "optB88-vdW": -1.28, "RPBE": 0.67, "range": "1.95 eV, 199% of their mean size (0.34 eV without RPBE)", "signs": "differ, but only by RPBE's"}, "clean": {"rev-vdW-DF2": -1.69, "r²SCAN+rVV10": -1.83, "optB88-vdW": -1.78, "RPBE": 0.21}}, "rise_from_the_clean_face_eV": {"rev-vdW-DF2": 0.75, "r²SCAN+rVV10": 0.81, "optB88-vdW": 0.5, "RPBE": 0.46, "range": "0.35 eV, 56% of their mean size (0.31 eV without RPBE)", "signs": "agree"}, "in_rev-vdW-DF2": {"bonded": "no bond to the slab", "bonded_on_the_clean_face": "Al to 4 Al and 1 Ru; C to 1 Al (×2); H to 1 Al", "bonds_to_the_slab_Å": "none, and the nearest contact is 2.60 Å", "own_bonds_Å": {"Al1–C2": 2.0, "C2–C5": 1.54, "C5–C7": 1.53, "C5–C11": 1.53, "Al1–C15": 2.01, "C15–C18": 1.54, "C18–C20": 1.53, "C18–C24": 1.53, "Al1–C28": 2.01, "C28–C31": 1.54, "C31–C33": 1.53, "C31–C37": 1.53}, "bader_charge_e": -0.06, "bader_charges_e": {"Al1": 2.22, "C2": -0.64, "C5": 0.09, "C7": 0.02, "C11": 0.02, "C15": -0.64, "C18": 0.1, "C20": 0.02, "C24": 0.02, "C28": -0.64, "C31": 0.09, "C33": 0.02, "C37": 0.0}, "work_function_eV": {"the_layer_alone": 3.42, "with_it": 3.89}, "wavenumbers_cm-1": "30 36 41 48 53 59 66 72 79 84 94 116 117 129 150 172 194 219 237 247 249 259 268 275 316 344 349 365 372 384 409 445 494 514 551 608 632 648 685 794 798 803 890 896 899 929 939 943 945 951 954 995 1003 1012 1014 1023 1043 1145 1157 1157 1162 1169 1173 1190 1194 1196 1296 1298 1299 1308 1319 1321 1324 1340 1343 1353 1360 1363 1390 1392 1393 1415 1423 1430 1432 1433 1436 1438 1444 1449 1450 1453 1455 2851 2854 2863 2874 2878 2890 2896 2907 2910 2911 2914 2916 2923 2933 2937 2959 2969 2970 2976 2982 2983 2992 2993 2993 2993 2998 3002", "to_the_nearest_spectators_Å": ["H3–H(l) 2.11", "H40–H(l) 2.32", "Al1–C(l) 2.56"], "structure_Å": "Al1 0.00 0.00 5.19; C2 0.40 1.95 5.36; H3 1.35 2.21 4.86; H4 -0.38 2.52 4.82; C5 0.47 2.49 6.80; H6 -0.51 2.31 7.29; C7 1.55 1.78 7.62; H8 1.35 0.70 7.71; H9 2.53 1.90 7.14; H10 1.62 2.19 8.64; C11 0.71 4.01 6.81; H12 1.68 4.24 6.34; H13 -0.08 4.54 6.25; H14 0.73 4.41 7.84; C15 -1.66 -0.42 6.23; H16 -2.48 0.11 5.71; H17 -1.51 0.16 7.17; C18 -2.12 -1.83 6.62; H19 -3.08 -1.75 7.16; C20 -2.38 -2.71 5.40; H21 -1.45 -2.85 4.81; H22 -2.75 -3.71 5.69; H23 -3.14 -2.27 4.74; C24 -1.14 -2.51 7.58; H25 -1.53 -3.49 7.92; H26 -0.16 -2.69 7.10; H27 -0.96 -1.89 8.47; C28 1.48 -1.37 5.24; H29 1.78 -1.26 6.31; H30 1.00 -2.37 5.20; C31 2.76 -1.41 4.39; H32 3.47 -2.12 4.86; C33 3.47 -0.06 4.29; H34 2.84 0.68 3.76; H35 4.42 -0.15 3.73; H36 3.69 0.35 5.28; C37 2.46 -1.97 3.00; H38 1.96 -2.95 3.04; H39 1.80 -1.29 2.43; H40 3.39 -2.09 2.41; H(l) 1.89 3.10 3.02; H(l) 5.61 -2.74 2.64; C(l) -0.84 -0.32 2.79"}, "notes": ["Al(CH3CH(CH2)CH3)3* is bound differently on the clean face (Al to 4 Al and 1 Ru; C to 1 Al (×2); H to 1 Al), so the two faces' values are of unlike states."], "run_times": ["a search for a fragment's layers with the learned potential PET-MAD (302 atoms): 15,722 s on 16 vCPUs (Intel Xeon).", "anneals by molecular dynamics, and relaxations with a learned potential, and not DFT (174 atoms): 101 s on one shared H100.", "relaxations with a learned potential, and not DFT, 2 runs (174 to 214 atoms): 2 to 4 s each on one shared H100.", "rev-vdW-DF2 relaxation of a slab in our DFT code, 12 runs (174 to 214 atoms): 283 to 1,190 s each on 16 vCPUs (AMD EPYC, Intel Xeon).", "rev-vdW-DF2 single point on a slab in our DFT code, with a search for lower electronic states, 3 runs (174 atoms): 64 to 682 s each on 16 vCPUs (AMD EPYC, Intel Xeon).", "a search for a fragment's poses with the learned potential PET-MAD (166 atoms): 1,411 s on 16 vCPUs (AMD EPYC).", "a search for a fragment's poses among spectators with the learned potential PET-MAD (214 atoms): 1,524 s on 16 vCPUs (AMD EPYC).", "a search for spectators' places around a held fragment with the learned potential PET-MAD (214 atoms): 816 s on 16 vCPUs (Intel Xeon).", "a run of our DFT code that needed more memory, 2 runs (174 atoms): 230 to 528 s each on 16 vCPUs (AMD EPYC, Intel Xeon).", "rev-vdW-DF2 single point on a slab in our DFT code, with a search for lower electronic states, 3 runs (174 to 214 atoms): 198 to 502 s each on 32 vCPUs (AMD EPYC, Intel Xeon).", "r²SCAN+rVV10 single point on a slab in our DFT code, with a search for lower electronic states, 2 runs (174 atoms): 451 to 1,411 s each on 16 vCPUs (Intel Xeon).", "optB88-vdW single point on a slab in our DFT code, with a search for lower electronic states, 2 runs (174 atoms): 166 to 338 s each on 16 vCPUs (Intel Xeon).", "RPBE single point on a slab in our DFT code, with a search for lower electronic states, 2 runs (174 atoms): 122 to 130 s each on 16 vCPUs (AMD EPYC, Intel Xeon).", "rev-vdW-DF2 force constants of an adsorbate by finite differences in our DFT code, 7 runs (214 atoms): 1,239 to 4,189 s each on 16 vCPUs (AMD EPYC, Intel Xeon).", "r²SCAN+rVV10 single point on a slab in our DFT code, with a search for lower electronic states (214 atoms): 459 s on 32 vCPUs (Intel Xeon).", "optB88-vdW single point on a slab in our DFT code, with a search for lower electronic states (214 atoms): 131 s on 32 vCPUs (Intel Xeon).", "RPBE single point on a slab in our DFT code, with a search for lower electronic states (214 atoms): 120 s on 32 vCPUs (Intel Xeon)."]}